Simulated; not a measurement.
{"formula": "PuCBr", "space_group": "C2/m", "property": "relaxed structure and formation energy", "method": {"name": "r²SCAN+rVV10", "program": "dft", "known_error": "On compounds of Pa to Cm in our tests, with or without rVV10, it missed over 50 measured formation enthalpies by 0.07 to 0.08 eV per atom and 147 volumes by 2.2% on average."}, "notes": ["A learned potential took the relaxation's first steps, and DFT finished it. No distortion of lower symmetry was looked for, except any that an order of spins or orbitals brings, so the crystal may be unstable against one.", "The values with spin–orbit coupling rest on a further run, with no atom moved and the spins started along c. All the others leave it out. With Pa to Cm we haven't tested the coupling's effect on the formation energy against measurement, and it can differ much between functionals and between programs.", "The hull is built from a list of measured and predicted phases of these elements, in the same method. Most of those were relaxed by a learned potential and then loosely by DFT, which in a few left the potential's cell as it was.", "In our tests the cohesive energies of Th to Cm missed by up to 1 eV per atom.", "The density takes Pu's mass number as 244.", "Our list of phases has no other structure of this formula, so none was compared.", "A partly filled 5f shell has several states in r²SCAN, and a calculation can end in one that is up to 0.1 eV per atom above the lowest, with another gap and another ranking of the magnetic orders. In our tests, r²SCAN's volumes for metals with moments on plutonium ran from 6% too small to 10% too large.", "The moments on plutonium are the spins alone, without the orbital moment, which opposes the spin and is usually as large or larger. The real moments on plutonium, and their order, may be quite different, and in many such metals they vanish. With five 5f electrons plutonium's real moment is about 1 μB at most, and with six it is zero, so a larger spin here doesn't mean a larger real moment.", "Plutonium has no stable isotope, so this crystal is radioactive.", "Its two gaps alone don't show whether spin–orbit coupling has inverted the bands.", "Without a U, r²SCAN+rVV10 can turn an insulating oxide or halide with moments into a metal.", "r²SCAN+rVV10 can give a metal moments that are too large, or that the real one lacks, and can choose the wrong order."], "caution": "Some of these results are doubtful; see the notes after them.", "values": {"formation_energy_eV_per_atom": -1.112, "energy_above_hull_meV_per_atom": 0, "cohesive_energy_eV_per_atom": 5.41, "band_gap_eV": 0.0, "states_at_fermi_level_per_eV_per_atom": 0.15, "unenhanced_sommerfeld_coefficient_mJ_per_K2_per_mol_of_atoms": 0.35, "density_g_per_cm3": 8.57, "volume_Å3_per_atom": 21.71, "magnetic_order": "antiferromagnetic", "kind_of_order_is_decided_in_this_method": true, "net_moment_μB_per_formula_unit": 0.0, "formation_energy_with_spin_orbit_eV_per_atom": -1.114, "band_gap_with_spin_orbit_eV": 0.11, "dimensions_of_bonding": 2, "is_polar": false, "nearest_neighbours_Å": {"C–C": 1.34, "Pu–C": 2.33, "Pu–Br": 2.93}, "neighbours": {"Pu": "5 C (1 at 2.33, 2 at 2.60 and 2 at 2.68 Å) and 3 Br (2 at 2.93 and 1 at 3.03 Å)", "C": "1 C at 1.34 Å and 5 Pu (1 at 2.33, 2 at 2.60 and 2 at 2.68 Å)", "Br": "3 Pu (2 at 2.93 and 1 at 3.03 Å)"}, "shortest_distances_of_other_pairs_Å": {"Pu–Pu": 3.51}, "lowest_mixture_of_other_formulas": [{"formula": "Pu4C4Br3", "space_group": "P-1", "share_of_atoms": 0.786, "formation_energy_eV_per_atom": -0.988, "structure_is_by_analogy": true}, {"formula": "Pu2Br5", "space_group": "P2_1/m", "share_of_atoms": 0.167, "formation_energy_eV_per_atom": -1.935, "structure_is_by_analogy": true}, {"formula": "C", "share_of_atoms": 0.048}], "energy_above_that_mixture_meV_per_atom": -13}, "structure": {"cell": {"a": 6.973, "b": 3.716, "c": 10.077, "beta": 93.8}, "sites": [["Pu", "4i", 0.1432, 0, 0.1497], ["C", "4i", 0.4263, 0, 0.0394], ["Br", "4i", 0.1717, 0, 0.6564]], "relaxed_in": "r²SCAN+rVV10", "before_relaxation": {"source": "a calculated one from the Open Quantum Materials Database", "space_group": "C2/m", "cell": {"a": 7.052, "b": 3.817, "c": 10.753, "beta": 93.96}, "sites": [["Pu", "4i", 0.1391, 0, 0.1336], ["C", "4i", 0.4206, 0, 0.032], ["Br", "4i", 0.1767, 0, 0.688]]}}, "notes_on_the_results": {"notes": ["The states at the Fermi level are averaged over about 0.1 eV. Its bands overlap so little that this average may be what gives it most of them, so they and the Sommerfeld coefficient are only rough.", "Through its 5 C and 3 Br, Pu shares faces with 3 Pu, and edges with 8 Pu.", "The strongest bonds, judged by their lengths, form layers, and the shortest contact between those is Br–Br at 3.83 Å.", "The formation energy is relative to distorted δ-Pu (not its usual form, antiferromagnetic in r²SCAN+rVV10, unlike the real metal), graphite and solid Br₂.", "Any gap is under 0.05 eV, as the valence and conduction bands touch or nearly do. DFT can miss strong correlation in the 5f bands of plutonium, so the real states at the Fermi level may be quite different."]}, "run_times": {"relaxation_and_ground_state": ["The learned potential PET-OMat, first guess at the structure, which DFT may not use (6 atoms): 13 s on 4 vCPUs (AMD EPYC).", "r²SCAN+rVV10 single point, 6 runs (6 atoms, spin-polarised): from 70 s (72 k-points) to 5.1 min (243 k-points, light settings) on 4 vCPUs (Intel Xeon), summing to 13 min.", "r²SCAN+rVV10 single point, 12 runs (spin-polarised, light settings): from 14 s to 4.8 min (both of those: 12 atoms, 120 k-points) on 16 vCPUs, summing to 20 min.", "r²SCAN+rVV10 relaxation, 5 runs (spin-polarised): from 1.7 min (12 atoms, 392 k-points, 2 steps) to 7.2 min (12 atoms, 160 k-points, 12 steps) on 16 vCPUs (Intel Xeon), summing to 26 min.", "r²SCAN+rVV10 single point, with its SCF unconverged, 2 runs (12 atoms, 120 k-points, spin-polarised, light settings): 2.3 to 3.0 min each on 16 vCPUs (Intel Xeon).", "r²SCAN+rVV10 single point with band energies, 2 runs (12 atoms, 392 k-points, spin-polarised): 96 s (bands at 33 k-points) and 2.5 min (bands at 250 k-points) on 16 vCPUs (Intel Xeon).", "r²SCAN+rVV10 single point with density of states (12 atoms, 100 k-points, 800-point k-mesh for the density of states, spin-polarised): 51 s on 16 vCPUs (Intel Xeon).", "r²SCAN+rVV10+SOC single point with density of states (12 atoms, 100 k-points, 800-point k-mesh for the density of states): 7.4 min on 16 vCPUs (Intel Xeon).", "r²SCAN+rVV10+SOC single point with band energies, 2 runs (12 atoms, 100 k-points): 6.6 min (bands at 14 k-points) and 9.2 min (with a search for the band edges over many further k-points) on 16 vCPUs (Intel Xeon).", "Together these used 22 vCPU-hours."]}}